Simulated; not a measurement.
{"formula": "Pr2(C2O4)(HPO3)2·4H2O", "space_group": "P-1", "property": "elastic stiffness", "method": {"name": "r²SCAN, from the stresses under strains of about 1% with the atoms relaxed, at 0 K", "program": "our DFT code", "known_error": "In our tests of r²SCAN on semiconductors and insulators without moments, the bulk modulus was typically 6% from the measured one (167 crystals), and the shear modulus 4%, mostly too high (57)."}, "notes": ["The constants are the independent ones, in Voigt's notation, with x along a and y in the plane of a and b.", "The first three moduli are a polycrystal's, as Hill's means of Reuss's and Voigt's bounds, and they give the sound speeds and the Debye temperature. The hydrostatic bulk modulus is a single crystal's, in the limit of zero pressure. The minimum conductivity is Cahill's estimate of what vibrations alone would carry in the same solid fully disordered, at high temperature, and isn't the crystal's.", "An elastically stable crystal can still have unstable vibrations.", "With 4f held in the core, any softening from those electrons' order or their response to a strain is left out. In our tests on 19 such crystals of trivalent lanthanides, eight of them elements, the bulk modulus was typically 4% from the measured one.", "The remaining notes are on the crystal's structure and ground state.", "Pr is calculated as trivalent, with its 4f electrons held in the core, so their moment and levels are left out. Its PAW file is pslibrary's, regenerated with an added f projector that was set by agreement with VASP.", "Pr's filled 4f level can really lie above the anions' bands, and narrow the gap greatly.", "The gap in r²SCAN is usually too narrow, unless a real 4f level lies inside it."], "caution": "Some of these results are doubtful; see the notes after them.", "values": {"bulk_modulus_GPa": 38.1, "shear_modulus_GPa": 18.9, "young_modulus_GPa": 48.6, "poisson_ratio": 0.29, "elastically_stable": true, "elastic_constants_GPa": {"C11": 104, "C12": 21.3, "C13": 23.6, "C22": 107, "C23": 28.0, "C33": 54.2, "C44": 14.3, "C55": 13.2, "C66": 20.3, "C14": -0.9, "C15": 6.6, "C16": -7.9, "C24": 6.7, "C25": 4.2, "C26": -12.4, "C34": 4.7, "C35": 11.7, "C36": -3.4, "C45": -2.4, "C46": 0.8, "C56": 1.5}, "density_g_per_cm3": 2.94, "hydrostatic_bulk_modulus_GPa": 30.4, "bulk_modulus_bounds_GPa": [30.4, 45.7], "shear_modulus_bounds_GPa": [15.3, 22.4], "universal_anisotropy_index": 2.8, "bulk_over_shear_modulus": 2.02, "young_moduli_along_x_y_z_GPa": [90.3, 85.0, 34.2], "linear_compressibilities_along_x_y_z_per_TPa": [6.25, 6.11, 20.5], "longitudinal_sound_speed_km_per_s": 4.64, "transverse_sound_speed_km_per_s": 2.53, "mean_sound_speed_km_per_s": 2.83, "debye_temperature_K": 374, "minimum_lattice_thermal_conductivity_W_per_m_K": 1.1}, "structure": {"cell": {"a": 6.701, "b": 7.092, "c": 7.646, "alpha": 109.89, "beta": 94.69, "gamma": 90.03}, "sites": [["Pr", "2i", 0.1325, 0.2251, 0.4363], ["H", "2i", 0.1765, 0.5188, 0.8357], ["H", "2i", 0.2885, 0.3344, 0.8706], ["H", "2i", 0.3849, 0.7144, 0.3036], ["H", "2i", 0.4413, 0.8382, 0.0603], ["H", "2i", 0.4709, 0.2383, 0.1308], ["C", "2i", 0.068, 0.9122, 0.0011], ["P", "2i", 0.3271, 0.7475, 0.483], ["O", "2i", 0.0605, 0.7621, 0.8541], ["O", "2i", 0.176, 0.9332, 0.1482], ["O", "2i", 0.1814, 0.5753, 0.4705], ["O", "2i", 0.2017, 0.9378, 0.5386], ["O", "2i", 0.2067, 0.3775, 0.7791], ["O", "2i", 0.4417, 0.2234, 1.0001], ["O", "2i", 0.4837, 0.2369, 0.3894]], "relaxed_in": "r²SCAN", "starting_structure": "a measured one from the Crystallography Open Database"}, "ground_state": {"method": "r²SCAN", "program": "our DFT code", "energy_above_hull_meV_per_atom": 118, "magnetic_order_without_4f_moments": "none"}, "notes_on_the_results": {"notes": ["The crystal is so anisotropic that its polycrystal's moduli are only a rough guide."]}, "run_times": {"this_property": ["Our DFT code, r²SCAN relaxation in a fixed cell for the elastic constants, 13 runs (30 atoms, 60 k-points): from 12 s (1 step) to 35 s (7 steps) on 16 vCPUs (AMD EPYC), summing to 6.3 min."]}}